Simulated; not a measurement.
{"formula": "RaSr3F8", "space_group": "Pm-3m", "property": "spin–orbit splittings at the band edges", "method": {"name": "r²SCAN with spin–orbit coupling", "program": "dft", "known_error": "In our tests on 11 semiconductors with no atom heavier than tellurium, r²SCAN's split-off energies were typically 5% under the measured ones (in Carrier and Wei, arXiv:cond-mat/0403409), while its gaps are usually too narrow, and its spin splittings have had only one test against measurement (Sakano et al., arXiv:1205.3005)."}, "notes": ["The bands, and so the gap, were made self-consistent with spin–orbit coupling, with no atom moved.", "The crystal has an inversion, which with time reversal keeps every level twofold, so no band's spins are split.", "The remaining notes are on the crystal's structure and ground state.", "Nearly all the compounds of Ra from which the hull is built are copies of like elements' compounds, so a missing competing phase is likelier than usual.", "The gap of a halide in r²SCAN is typically 25 to 35% too narrow, by our tests.", "With spin–orbit coupling a gap in r²SCAN is usually too narrow, so it needn't be nearer the real one than the gap without."], "caution": "Some of these results are doubtful; see the notes after them.", "values": {"r²SCAN_gap_without_the_coupling_eV": 6.75, "r²SCAN_gap_with_the_coupling_eV": 6.6, "valence_top_at": "M", "conduction_bottom_at": "Γ", "valence_spin_splitting_meV": 0, "valence_spin_splitting_coefficient_α_eV_Å": 0, "conduction_spin_splitting_meV": 0, "conduction_spin_splitting_coefficient_α_eV_Å": 0}, "structure": {"cell": {"a": 5.947}, "sites": [["Ra", "1a", 0, 0, 0], ["Sr", "3c", 0, 0.5, 0.5], ["F", "8g", 0.2607, 0.2607, 0.2607]], "relaxed_in": "r²SCAN", "starting_structure": "a guess, made by putting other elements into another crystal's structure, with its cell estimated from like compounds, by learned potentials and a fit to DFT's volumes"}, "ground_state": {"method": "r²SCAN", "program": "dft", "energy_above_hull_meV_per_atom": 29, "magnetic_order": "none"}, "notes_on_the_results": {"notes": ["Without the coupling, the valence edge at M has three levels within 537 meV. With it, the second pair of levels there lies 452 meV lower than the first, and the third 683 meV lower. The closest fit to one threefold level has a split-off energy of 294 meV. That doesn't count as a value, since levels so far apart may be unrelated, and fit by chance.", "Without the coupling, the conduction edge isn't a threefold level that lies clear of the other bands, so it gets no split-off energy."]}, "run_times": {"this_property": ["r²SCAN+SOC single point with band energies (12 atoms, 54 k-points, with a search for the band edges over many further k-points): 49 s on 16 vCPUs (AMD EPYC)."]}}